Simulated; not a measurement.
{"formula": "RbY(TeO3)2", "space_group": "Pnma", "property": "relaxed structure and ground state", "method": {"name": "PBE", "program": "dft", "in_general": "The crystal is relaxed with density functional theory in a plane-wave PAW code, using PBE, a GGA functional, with spin. DFT starts from a learned potential's guess (PET-MAD or PET-OMat) where that lies near the starting structure, and from the starting structure too where the guess goes far. A few collinear magnetic orders are tried wherever a moment survives, and the relaxation keeps the starting symmetry unless such an order lowers it. All this is at 0 K, for perfectly ordered crystals, without zero-point energy, spin–orbit coupling, a Hubbard U or long-range dispersion forces."}, "values": {"volume_Å3_per_atom": 19.57, "density_g_per_cm3": 4.46, "formation_energy_eV_per_atom": -1.873, "band_gap_eV": 3.25, "least_direct_gap_eV": 3.25, "magnetic_order": "none"}, "structure": {"cell": {"a": 13.986, "b": 6.088, "c": 9.193}, "sites": [["Rb", "4c", 0.123, 0.25, -0.005], ["Y", "4c", 0.3992, 0.25, 0.7993], ["Te", "4c", 0.1968, 0.25, 0.5113], ["Te", "4c", 0.4292, 0.25, 0.209], ["O", "4c", 0.325, 0.25, 0.5781], ["O", "4c", 0.4749, 0.25, 0.017], ["O", "8d", 0.0004, 0.5131, 0.7871], ["O", "8d", 0.2053, 0.01, 0.3822]], "relaxed_in": "PBE", "starting_structure": "a measured one from the Crystallography Open Database", "before_relaxation": {"space_group": "Pnma", "cell": {"a": 13.728, "b": 6.041, "c": 8.632}, "sites": [["Rb", "4c", 0.1349, 0.25, 0.0065], ["Y", "4c", 0.4079, 0.25, 0.7876], ["Te", "4c", 0.1952, 0.25, 0.5048], ["Te", "4c", 0.4224, 0.25, 0.2177], ["O", "4c", 0.3275, 0.25, 0.5574], ["O", "4c", 0.4779, 0.25, 0.0215], ["O", "8d", 0.0092, 0.5141, 0.8013], ["O", "8d", 0.1981, 0.0138, 0.3682]]}}, "measured": ["Measured at 298 K: a = 13.728 Å, b = 6.041 Å and c = 8.632 Å (Kim et al., Inorganic Chemistry, 2014; COD 4341955). The relaxed volume is 9.3% larger. In the measured cell, the relaxed fractional coordinates put every atom within 0.20 Å of its measured place."], "notes_on_the_results": {"notes": ["Relaxed RbY(TeO₃)₂: space group Pnma, 40 atoms in the primitive cell, 19.57 Å³ per atom, 4.46 g/cm³", "Neighbours: Rb has 8 O at 3.01 to 3.22 Å. Y has 6 O (1 at 2.26 and 5 at 2.28 Å) [YO₆ octahedron]. Te1 and Te2 have 3 O at 1.88 to 1.90 Å [TeO₃ trigonal pyramid]. O1 and O3 have 1 Te at 1.89 to 1.90 Å, 1 Y at 2.28 Å and 2 Rb at 3.01 to 3.22 Å. O2 has 1 Te at 1.88 Å and 1 Y at 2.26 Å. O4 has 1 Te at 1.89 Å, 1 Y at 2.28 Å and 1 Rb at 3.06 Å.", "Formation energy: −1.873 eV per atom, from bcc Rb (space group Im-3m), hcp Y (space group P6_3/mmc), trigonal Te (space group P3_121) and O₂ molecules.", "Magnetism: no moments survive from a start with parallel spins.", "Band gap (PBE): 3.25 eV, direct, at Γ."]}, "run_times": {"this_calculation": ["The learned potential PET-MAD, first guess at the structure, which DFT may not use (40 atoms): 11 s on 4 vCPUs (Intel Xeon).", "PBE single point (40 atoms, 12 k-points, spin-polarised): 23 s on 4 vCPUs (AMD EPYC).", "PBE single point (40 atoms, 48 k-points): 11 s on 16 vCPUs (AMD EPYC).", "PBE relaxation, 2 runs (40 atoms, 12 k-points): 11 s (2 steps) and 19 s (8 steps) on 16 vCPUs.", "PBE single point with band energies (40 atoms, 12 k-points, bands at 80 k-points): 26 s on 16 vCPUs (AMD EPYC).", "PBE single point with band energies (40 atoms, 12 k-points, bands at 7 k-points): 40 s on 4 vCPUs (Intel Xeon).", "Together these used 23 vCPU-minutes."]}}